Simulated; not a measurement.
{"formula": "ThS2", "space_group": "Pnma", "property": "Bader charges", "method": {"name": "r²SCAN, with Bader's analysis of the density", "program": "our DFT code", "known_error": "In our tests on over 100 crystals, our DFT code's and VASP's mean charges of an element differed by 0.01 e in the median, and by about 0.3 e at most, in perchlorates, where our DFT code's match a calculation with all the electrons."}, "notes": ["A Bader charge is not an oxidation state: in a salt it's usually smaller, and in an alloy it also counts how the atoms share the space.", "Our own script averages the atoms' charges, and gives any maximum of the density on a bond between two like atoms of a non-metal or metalloid to those atoms.", "The values leave out spin–orbit coupling.", "The remaining notes are on the crystal's structure and ground state.", "A real form can lie above another if it is made at high pressure or temperature. DFT can also misrank two forms, as r²SCAN puts rutile above anatase, and hcp Co above bcc.", "The gap in r²SCAN is typically 20 to 30% too narrow, by our tests."], "values": {"mean_charges_e": {"Th": 2.39, "S": -1.2}, "mean_basin_volumes_Å3": {"Th": 20.0, "S": 24.0}}, "structure": {"cell": {"a": 7.287, "b": 4.31, "c": 8.648}, "sites": [["Th", "4c", 0.2499, 0.25, 0.1163], ["S", "4c", 0.3605, 0.25, 0.4287], ["S", "4c", 0.4729, 0.25, 0.8354]], "relaxed_in": "r²SCAN", "starting_structure": "a measured one from the Crystallography Open Database"}, "ground_state": {"method": "r²SCAN", "program": "our DFT code", "energy_above_hull_meV_per_atom": 13, "magnetic_order": "none"}, "notes_on_the_results": {"notes": ["The remaining notes are on the crystal's structure and ground state.", "The crystal lies 13 meV per atom above another structure of this formula, one from Alexandria in space group Fm-3m."]}, "run_times": {"this_property": ["Our DFT code, r²SCAN single point with Bader charges (12 atoms, 144 k-points): 24 s on 4 vCPUs (AMD EPYC)."]}}